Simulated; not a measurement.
{"formula": "POBr3", "space_group": "Pnma", "property": "effective masses", "method": {"name": "r²SCAN+rVV10 without spin–orbit coupling or phonons, as the bare bands' conductivity masses, averaged over each edge's carriers at 300 K", "program": "The DFT code and BoltzTraP2 26.3.1", "known_error": "We have no test on crystals of molecules, whose masses depend strongly on the functional, and whose real carriers often hop as small polarons."}, "notes": ["A carrier's mass is the harmonic mean over directions.", "The distance to the next band is the least at one k-point, among the states within 0.1 eV of the edge.", "Coordinates of k are in the reciprocal axes of the conventional cell.", "The remaining notes are on the crystal's structure and ground state.", "In a crystal of molecules, the gap in r²SCAN+rVV10 was typically 35 to 45% narrower than by G₀W₀ in our tests."], "values": {"electron_mass_mₑ": 1.3, "electron_masses_by_direction_mₑ": {"along b": 0.92, "along c": 1.2, "along a": 2.6}, "electron_density_of_states_mass_mₑ": 1.9, "effective_density_of_conduction_states_at_300_K_per_cm3": 6.4e+19, "conduction_bottom_at": "Γ", "distance_to_the_next_conduction_band_eV": 0.0, "hole_mass_mₑ": 2.3, "hole_masses_by_direction_mₑ": {"along b": 1.1, "along c": 4.3, "along a": 9.9}, "hole_density_of_states_mass_mₑ": 4.3, "effective_density_of_valence_states_at_300_K_per_cm3": 2.2e+20, "valence_top_at": "near k = (0, 0, 0.26)", "distance_to_the_next_valence_band_eV": 0.0}, "structure": {"cell": {"a": 9.136, "b": 9.71, "c": 6.142}, "sites": [["P", "4c", 0.1954, 0.25, 0.1317], ["O", "4c", 0.3406, 0.25, 0.0292], ["Br", "4c", 0.0185, 0.25, 0.8949], ["Br", "8d", 0.1573, 0.0716, 0.3389]], "relaxed_in": "r²SCAN+rVV10", "starting_structure": "a calculated one from the Materials Project"}, "ground_state": {"method": "r²SCAN+rVV10", "program": "dft", "energy_above_hull_meV_per_atom": 3, "magnetic_order": "none"}, "notes_on_the_results": {"notes": ["The remaining notes are on the crystal's structure and ground state.", "The crystal's relaxation began in space group Pna2_1 with 20 atoms in the primitive cell, and ended within 0.03 Å of the higher symmetry of space group Pnma."]}, "run_times": {"this_property": ["r²SCAN+rVV10 single point with band energies, 6 runs (20 atoms, 16 k-points): from 9 s (bands at 24 k-points) to 45 s (bands at 320 k-points) on 16 vCPUs (Intel Xeon), summing to 2.6 min.", "BoltzTraP2, band interpolation and Boltzmann transport (20 atoms, 12 bands, 455 irreducible k-points): 16 s on 4 vCPUs (AMD EPYC).", "Together these used 42 vCPU-minutes."]}}